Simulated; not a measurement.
{"formula": "Y4Ti3O12", "space_group": "P-1", "property": "relaxed structure and formation energy", "method": {"name": "r²SCAN", "program": "dft", "known_error": "On oxides and halides in our tests, it missed measured formation enthalpies by 0.07 eV per atom and volumes by 1% on average. Its competing phases and elements may have used any of our builds. Put on one zero, their energies agreed within 0.13 meV per atom in nine of ten, but about one magnetic run in fifty ended in another state."}, "notes": ["The hull is built from a list of measured and predicted phases of these elements, in the same method. Most of those were relaxed by a learned potential and then loosely by DFT, which in a few left the potential's cell as it was.", "In our tests the cohesive energies of 22 transition metals missed by 0.4 eV per atom on average, and a compound carries its elements' errors in proportion.", "A label such as Y1 counts that element's sites, in the structure's order.", "The formation energy is relative to hcp Y (ferromagnetic in r²SCAN, unlike the real metal; the moments lower that metal by about 40 meV per Y atom), ω-Ti (lower in r²SCAN than its usual form) and O₂ molecules.", "Our list of phases has no other structure of this formula, so none was compared.", "In a wide-gap oxide of Ti, V, Nb, Ta, Mo or W, the gap in r²SCAN is typically 0 to 15% below the measured edge of absorption, by our tests."], "caution": "Some of these results are doubtful; see the notes after them.", "values": {"formation_energy_eV_per_atom": -3.635, "energy_above_hull_meV_per_atom": 57, "cohesive_energy_eV_per_atom": 7.04, "band_gap_eV": 3.26, "gap_is_direct": false, "least_direct_gap_eV": 3.34, "density_g_per_cm3": 4.79, "volume_Å3_per_atom": 12.62, "magnetic_order": "none", "dimensions_of_bonding": 3, "is_polar": false, "nearest_neighbours_Å": {"Ti–O": 1.78, "Y–O": 2.11}, "neighbours": {"Y1, Y2, Y3 and Y4": "7 O at 2.11 to 2.57 Å [more O from 3.13 Å]", "Ti1": "4 O at 1.79 to 1.91 Å [TiO₄ tetrahedron, angles 104 to 119°]", "Ti2": "6 O at 1.90 to 2.18 Å", "Ti3": "5 O at 1.78 to 2.14 Å [TiO₅ square pyramid]", "O1, O6 and O9": "1 Ti at 1.79 to 1.83 Å and 2 Y at 2.23 to 2.38 Å", "O2, O3, O4 and O11": "1 Ti at 1.86 to 1.97 Å and 3 Y at 2.19 to 2.52 Å", "O5 and O10": "2 Ti at 1.91 to 2.14 Å (126 to 137° apart) and 2 Y at 2.41 to 2.57 Å", "O7": "3 Y (1 at 2.11, 1 at 2.15 and 1 at 2.25 Å)", "O8": "2 Ti at 1.92 and 2.18 Å and 2 Y at 2.26 and 2.36 Å", "O12": "2 Ti at 1.78 and 2.07 Å (140° apart) and 1 Y at 2.30 Å"}, "shortest_distances_of_other_pairs_Å": {"Ti–Ti": 3.23, "Y–Ti": 3.25, "Y–Y": 3.45}, "lowest_mixture_of_other_formulas": [{"formula": "Y2Ti2O7", "space_group": "P2_1", "share_of_atoms": 0.579, "formation_energy_eV_per_atom": -3.655, "structure_is_by_analogy": true}, {"formula": "Y2TiO5", "space_group": "Pnma", "share_of_atoms": 0.421, "formation_energy_eV_per_atom": -3.742, "structure_is_from": "the Materials Project"}], "energy_above_that_mixture_meV_per_atom": 57}, "structure": {"cell": {"a": 6.171, "b": 6.386, "c": 12.791, "alpha": 99.35, "beta": 102.93, "gamma": 96.06}, "sites": [["Y", "2i", 0.1067, 0.1364, 0.4063], ["Y", "2i", 0.2251, 0.3956, 0.688], ["Y", "2i", 0.209, 0.402, 0.1808], ["Y", "2i", 0.3724, 0.709, 0.9569], ["Ti", "2i", 0.0625, 0.1518, 0.8946], ["Ti", "2i", 0.3286, 0.646, 0.443], ["Ti", "2i", 0.4981, 0.9738, 0.7155], ["O", "2i", 0.0242, 0.7765, 0.98], ["O", "2i", 0.0941, 0.4077, 0.8447], ["O", "2i", 0.0914, 0.432, 0.3403], ["O", "2i", 0.0922, 0.8064, 0.4581], ["O", "2i", 0.1742, 0.0315, 0.2148], ["O", "2i", 0.2166, 0.0507, 0.6998], ["O", "2i", 0.4136, 0.5376, 0.0901], ["O", "2i", 0.33, 0.4321, 0.5331], ["O", "2i", 0.3303, 0.0649, 0.9311], ["O", "2i", 0.4083, 0.7129, 0.3139], ["O", "2i", 0.4375, 0.7224, 0.7702], ["O", "2i", 0.4847, 0.1384, 0.419]], "relaxed_in": "r²SCAN", "before_relaxation": {"source": "a guess, made by putting other elements into a known structure and scaling its cell", "space_group": "P-1", "cell": {"a": 6.124, "b": 6.296, "c": 12.572, "alpha": 99.42, "beta": 99.73, "gamma": 98.61}, "sites": [["Y", "2i", 0.1149, 0.1368, 0.4068], ["Y", "2i", 0.1946, 0.3856, 0.6824], ["Y", "2i", 0.2014, 0.3841, 0.1839], ["Y", "2i", 0.365, 0.691, 0.9479], ["Ti", "2i", 0.1038, 0.1529, 0.9125], ["Ti", "2i", 0.3459, 0.6608, 0.4439], ["Ti", "2i", 0.4893, 0.9853, 0.7398], ["O", "2i", 0.0692, 0.826, 0.9635], ["O", "2i", 0.0783, 0.4076, 0.8405], ["O", "2i", 0.0839, 0.4214, 0.3407], ["O", "2i", 0.0967, 0.8171, 0.4602], ["O", "2i", 0.1767, 0.0292, 0.2018], ["O", "2i", 0.1891, 0.047, 0.6962], ["O", "2i", 0.315, 0.4239, 0.0386], ["O", "2i", 0.3214, 0.4246, 0.5358], ["O", "2i", 0.4132, 0.0895, 0.9047], ["O", "2i", 0.4155, 0.6929, 0.2947], ["O", "2i", 0.4246, 0.6865, 0.7775], ["O", "2i", 0.4724, 0.1259, 0.4103]]}}, "notes_on_the_results": {"notes": ["DFT reaches this structure both by itself and after a learned potential has taken the relaxation's first steps. No distortion of lower symmetry was looked for, except any that an order of spins or orbitals brings, so the crystal may be unstable against one.", "The crystal's relaxation moved far from the starting structure.", "Through its 7 O, each Y shares edges with 4 to 5 Y and 0 to 3 Ti, and corners with 1 Y and 3 to 5 Ti. Through its 4 O, Ti1 shares corners with 9 Y and 1 Ti (Ti–O–Ti 137°). Through its 6 O, Ti2 shares edges with 5 Y and 1 Ti, and corners with 3 Y and 2 Ti (Ti–O–Ti 126 to 140°). Through its 5 O, Ti3 shares edges with 3 Y, and corners with 4 Y and 3 Ti (Ti–O–Ti 126 to 140°).", "The Y₂Ti₂O₇ in the mixture lies 9 meV per atom below a measured form, which is in space group Fd-3m (COD 4030878).", "No moments survive from a start with parallel spins.", "The band gap is indirect, from the zone-boundary point k = (0.5, −0.5, 0) to Γ. The least direct gap lies at the zone-boundary point k = (0.5, −0.5, 0). Here k is in the reciprocal axes of the conventional cell."]}, "run_times": {"relaxation_and_ground_state": ["The learned potential PET-MAD, first guess at the structure, which DFT may not use (38 atoms): 27 s on 4 vCPUs (AMD EPYC).", "r²SCAN single point, 3 runs (38 atoms): from 16 s (24 k-points, spin-polarised) to 34 s (108 k-points) on 16 vCPUs (AMD EPYC), summing to 71 s.", "r²SCAN relaxation, 2 runs (38 atoms): 21 s (24 k-points, 7 steps) and 24 s (18 k-points, 12 steps) on 16 vCPUs (AMD EPYC).", "r²SCAN single point with band energies, 2 runs (38 atoms, 24 k-points): 22 s (bands at 40 k-points) and 37 s (bands at 107 k-points) on 16 vCPUs (AMD EPYC).", "Together these used 48 vCPU-minutes."]}}